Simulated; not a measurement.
{"material": "amorphous Ti₀.₈Sc₀.₂O₁.₉ on 4H-SiC", "family": "amorphous insulators on GaN and silicon carbide", "design": {"channel": "4H-SiC", "host": "Ti", "guest": "Sc", "share": 0.2, "nitrogen": 0}, "what": "one periodic stack of amorphous Ti₀.₈Sc₀.₂O₁.₉ and 4H-SiC(0001), with two interfaces", "formula": "Sc6Ti24C120H24O69Si120", "method": "Quenched from the melt with the learned potential PET-MAD, and partly relaxed in r²SCAN with the channel's inner planes held. The barriers use this stack's line-up, HSE06 edges for the channel, and dielectric-dependent PBE0 edges for the vibrating glass. The channel is two mirrored halves, whose backs are capped with hydrogen and face each other across a gap.", "check_against_measurements": {"summary": "Barriers for holes were compared with 18 photoemission values from three groups, mostly of simple oxides on GaN. A change of insulator within one group's values was 0.63 eV off, against 1.03 eV for predicting no change, but among the metal oxides alone it was hardly better than predicting no change. Barriers for electrons failed the same check (1.6 eV off, no better than no change), and oxynitrides, the interface's own dipole and the other properties are unchecked.", "properties": {"barrier for holes": {"bar": "missed, with an error in a change of 0.63 eV, where 0.5 was allowed and predicting no change gives 1.03", "least_change_taken_as_resolved": "0.65 eV"}}, "failed": {"barrier for electrons": "an error in a change of 1.63 eV, against a bar of 0.50 and 1.60 for predicting no change"}}, "known_limit": "Against 12 measured cases on GaN and SiC, ten of this method's conduction edges were within about 0.8 eV, as often high as low. MgO's was about 3 eV too low, and that of an oxide of Al and Ti 1.5 eV too high. So a change in the barrier for electrons between insulators was no better than predicting none.", "caveats": ["By our own rule, a cell is partly crystallised if its cations' strongest Bragg peak is over half a perfect crystal's. Glassy ones have 0.15 to 0.4 of it, and some lie between.", "The hybrid's gaps of these glasses can miss those of real films by about 2 eV either way. Silica's is 9.9 eV against a measured 8.9 (Afanas'ev and Stesmans, 2000), and MgO's barriers on GaN are 2.3 eV for holes and 0.1 for electrons, against a measured 1.2 and 2.8 (Supardan and colleagues, 2019)."], "quench_ps": 13.8, "partly_crystallised": false, "strongest_bragg_peak_of_the_cations": 0.352, "barriers_ev": {"electrons": -0.508, "holes": 2.142}, "r2scan_gap_at_one_k_point_ev": 1.527, "largest_force_left_ev_angstrom": 0.034, "structure_from_learned_potential": {"lattice_angstrom": [[9.228, 5.328, 0.0], [-9.228, 5.328, 0.0], [0.0, 0.0, 42.792]], "sites_fractional": [["Si", 0.0024, 0.5059, 0.6398], ["Si", 0.1713, 0.8357, 0.6408], ["Si", 0.002, 0.0066, 0.6402], ["Si", 0.1715, 0.3373, 0.6411], ["Si", 0.3316, 0.667, 0.641], ["Si", 0.3349, 0.1701, 0.6408], ["Si", 0.505, 0.5088, 0.6409], ["Si", 0.672, 0.838, 0.6397], ["Si", 0.5042, 0.0082, 0.6404], ["Si", 0.673, 0.3382, 0.6405], ["Si", 0.834, 0.6685, 0.6404], ["Si", 0.8342, 0.1695, 0.6397], ["C", 0.1689, 0.6696, 0.625], ["C", 0.3354, 0.0033, 0.6259], ["C", 0.1691, 0.1699, 0.6256], ["C", 0.3371, 0.5042, 0.6256], ["C", 0.5014, 0.8364, 0.6274], ["C", 0.504, 0.3388, 0.6272], ["C", 0.6703, 0.6713, 0.6251], ["C", 0.8354, 0.0042, 0.6248], ["C", 0.6699, 0.1716, 0.6249], ["C", 0.8358, 0.5042, 0.6251], ["C", 0.0027, 0.837, 0.6273], ["C", 0.0024, 0.3371, 0.6267], ["Si", 0.1671, 0.667, 0.5814], ["Si", 0.3335, 0.0004, 0.5818], ["Si", 0.167, 0.1672, 0.5817], ["Si", 0.334, 0.5007, 0.5818], ["Si", 0.4999, 0.8337, 0.5822], ["Si", 0.5006, 0.3344, 0.5822], ["Si", 0.6671, 0.6672, 0.5814], ["Si", 0.8336, 0.0007, 0.5812], ["Si", 0.6671, 0.1676, 0.5813], ["Si", 0.8335, 0.5006, 0.5814], ["Si", 0.0004, 0.8339, 0.5822], ["Si", 0.0004, 0.334, 0.582], ["C", 0.1667, 0.5, 0.567], ["C", 0.3333, 0.8333, 0.567], ["C", 0.1667, 1.0, 0.567], ["C", 0.3333, 0.3333, 0.567], ["C", 0.5, 0.6667, 0.567], ["C", 0.5, 0.1667, 0.567], ["C", 0.6667, 0.5, 0.567], ["C", 0.8333, 0.8333, 0.567], ["C", 0.6667, 1.0, 0.567], ["C", 0.8333, 0.3333, 0.567], ["C", 0.0, 0.6667, 0.567], ["C", 0.0, 0.1667, 0.567], ["Si", 0.1667, 0.5, 0.5227], ["Si", 0.3333, 0.8333, 0.5227], ["Si", 0.1667, 1.0, 0.5227], ["Si", 0.3333, 0.3333, 0.5227], ["Si", 0.5, 0.6667, 0.5227], ["Si", 0.5, 0.1667, 0.5227], ["Si", 0.6667, 0.5, 0.5227], ["Si", 0.8333, 0.8333, 0.5227], ["Si", 0.6667, 1.0, 0.5227], ["Si", 0.8333, 0.3333, 0.5227], ["Si", 0.0, 0.6667, 0.5227], ["Si", 0.0, 0.1667, 0.5227], ["C", 0.1667, 0.6667, 0.508], ["C", 0.3333, 0.0, 0.508], ["C", 0.1667, 0.1667, 0.508], ["C", 0.3333, 0.5, 0.508], ["C", 0.5, 0.8333, 0.508], ["C", 0.5, 0.3333, 0.508], ["C", 0.6667, 0.6667, 0.508], ["C", 0.8333, 0.0, 0.508], ["C", 0.6667, 0.1667, 0.508], ["C", 0.8333, 0.5, 0.508], ["C", 0.0, 0.8333, 0.508], ["C", 0.0, 0.3333, 0.508], ["Si", 0.1667, 0.6667, 0.4639], ["Si", 0.3333, 0.0, 0.4639], ["Si", 0.1667, 0.1667, 0.4639], ["Si", 0.3333, 0.5, 0.4639], ["Si", 0.5, 0.8333, 0.4639], ["Si", 0.5, 0.3333, 0.4639], ["Si", 0.6667, 0.6667, 0.4639], ["Si", 0.8333, 0.0, 0.4639], ["Si", 0.6667, 0.1667, 0.4639], ["Si", 0.8333, 0.5, 0.4639], ["Si", 0.0, 0.8333, 0.4639], ["Si", 0.0, 0.3333, 0.4639], ["C", 1.0, 0.5, 0.4493], ["C", 0.1667, 0.8333, 0.4493], ["C", 0.0, 0.0, 0.4493], ["C", 0.1667, 0.3333, 0.4493], ["C", 0.3333, 0.6667, 0.4493], ["C", 0.3333, 0.1667, 0.4493], ["C", 0.5, 0.5, 0.4493], ["C", 0.6667, 0.8333, 0.4493], ["C", 0.5, 1.0, 0.4493], ["C", 0.6667, 0.3333, 0.4493], ["C", 0.8333, 0.6667, 0.4493], ["C", 0.8333, 0.1667, 0.4493], ["Si", 1.0, 0.5, 0.405], ["Si", 0.1667, 0.8333, 0.405], ["Si", 0.0, 0.0, 0.405], ["Si", 0.1667, 0.3333, 0.405], ["Si", 0.3333, 0.6667, 0.405], ["Si", 0.3333, 0.1667, 0.405], ["Si", 0.5, 0.5, 0.405], ["Si", 0.6667, 0.8333, 0.405], ["Si", 0.5, 1.0, 0.405], ["Si", 0.6667, 0.3333, 0.405], ["Si", 0.8333, 0.6667, 0.405], ["Si", 0.8333, 0.1667, 0.405], ["C", 0.1667, 0.6667, 0.3903], ["C", 0.3333, 0.0, 0.3903], ["C", 0.1667, 0.1667, 0.3903], ["C", 0.3333, 0.5, 0.3903], ["C", 0.5, 0.8333, 0.3903], ["C", 0.5, 0.3333, 0.3903], ["C", 0.6667, 0.6667, 0.3903], ["C", 0.8333, 0.0, 0.3903], ["C", 0.6667, 0.1667, 0.3903], ["C", 0.8333, 0.5, 0.3903], ["C", 0.0, 0.8333, 0.3903], ["C", 0.0, 0.3333, 0.3903], ["H", 0.1667, 0.6667, 0.3653], ["H", 0.3333, 0.0, 0.3653], ["H", 0.1667, 0.1667, 0.3653], ["H", 0.3333, 0.5, 0.3653], ["H", 0.5, 0.8333, 0.3653], ["H", 0.5, 0.3333, 0.3653], ["H", 0.6667, 0.6667, 0.3653], ["H", 0.8333, 0.0, 0.3653], ["H", 0.6667, 0.1667, 0.3653], ["H", 0.8333, 0.5, 0.3653], ["H", 0.0, 0.8333, 0.3653], ["H", 0.0, 0.3333, 0.3653], ["Si", 0.9998, 0.5029, 0.9995], ["Si", 0.1677, 0.8364, 0.0008], ["Si", 0.9905, 0.9982, 0.0004], ["Si", 0.1639, 0.3344, 0.9988], ["Si", 0.3301, 0.664, 0.9993], ["Si", 0.3303, 0.1679, 0.0004], ["Si", 0.4993, 0.4985, 0.9991], ["Si", 0.6644, 0.8361, 0.0004], ["Si", 0.4986, 0.0012, 0.0005], ["Si", 0.6614, 0.3317, 0.0], ["Si", 0.8374, 0.6697, 0.9971], ["Si", 0.8284, 0.1682, 0.9999], ["C", 0.1657, 0.6672, 0.0149], ["C", 0.3334, 0.0031, 0.0148], ["C", 0.1618, 0.1663, 0.0139], ["C", 0.3325, 0.4988, 0.014], ["C", 0.4955, 0.8319, 0.0142], ["C", 0.4974, 0.3334, 0.0152], ["C", 0.6673, 0.6674, 0.0127], ["C", 0.8289, 0.0023, 0.0156], ["C", 0.6641, 0.1678, 0.0154], ["C", 0.8313, 0.5001, 0.0132], ["C", 0.9987, 0.8352, 0.0146], ["C", 0.9982, 0.3349, 0.0138], ["Si", 0.1665, 0.6664, 0.0588], ["Si", 0.3336, 0.0008, 0.0589], ["Si", 0.1658, 0.1667, 0.0585], ["Si", 0.3332, 0.4996, 0.0584], ["Si", 0.4989, 0.8329, 0.0586], ["Si", 0.4996, 0.3333, 0.0589], ["Si", 0.6671, 0.6666, 0.0579], ["Si", 0.8326, 0.0005, 0.0591], ["Si", 0.6664, 0.167, 0.059], ["Si", 0.8331, 0.5002, 0.0581], ["Si", 0.9994, 0.8334, 0.0585], ["Si", 0.9998, 0.3337, 0.0584], ["C", 0.1667, 0.5, 0.0734], ["C", 0.3333, 0.8333, 0.0734], ["C", 0.1667, 1.0, 0.0734], ["C", 0.3333, 0.3333, 0.0734], ["C", 0.5, 0.6667, 0.0734], ["C", 0.5, 0.1667, 0.0734], ["C", 0.6667, 0.5, 0.0734], ["C", 0.8333, 0.8333, 0.0734], ["C", 0.6667, 1.0, 0.0734], ["C", 0.8333, 0.3333, 0.0734], ["C", 0.0, 0.6667, 0.0734], ["C", 0.0, 0.1667, 0.0734], ["Si", 0.1667, 0.5, 0.1177], ["Si", 0.3333, 0.8333, 0.1177], ["Si", 0.1667, 1.0, 0.1177], ["Si", 0.3333, 0.3333, 0.1177], ["Si", 0.5, 0.6667, 0.1177], ["Si", 0.5, 0.1667, 0.1177], ["Si", 0.6667, 0.5, 0.1177], ["Si", 0.8333, 0.8333, 0.1177], ["Si", 0.6667, 1.0, 0.1177], ["Si", 0.8333, 0.3333, 0.1177], ["Si", 0.0, 0.6667, 0.1177], ["Si", 0.0, 0.1667, 0.1177], ["C", 0.1667, 0.6667, 0.1324], ["C", 0.3333, 0.0, 0.1324], ["C", 0.1667, 0.1667, 0.1324], ["C", 0.3333, 0.5, 0.1324], ["C", 0.5, 0.8333, 0.1324], ["C", 0.5, 0.3333, 0.1324], ["C", 0.6667, 0.6667, 0.1324], ["C", 0.8333, 0.0, 0.1324], ["C", 0.6667, 0.1667, 0.1324], ["C", 0.8333, 0.5, 0.1324], ["C", 0.0, 0.8333, 0.1324], ["C", 0.0, 0.3333, 0.1324], ["Si", 0.1667, 0.6667, 0.1765], ["Si", 0.3333, 0.0, 0.1765], ["Si", 0.1667, 0.1667, 0.1765], ["Si", 0.3333, 0.5, 0.1765], ["Si", 0.5, 0.8333, 0.1765], ["Si", 0.5, 0.3333, 0.1765], ["Si", 0.6667, 0.6667, 0.1765], ["Si", 0.8333, 0.0, 0.1765], ["Si", 0.6667, 0.1667, 0.1765], ["Si", 0.8333, 0.5, 0.1765], ["Si", 0.0, 0.8333, 0.1765], ["Si", 0.0, 0.3333, 0.1765], ["C", 1.0, 0.5, 0.1911], ["C", 0.1667, 0.8333, 0.1911], ["C", 0.0, 0.0, 0.1911], ["C", 0.1667, 0.3333, 0.1911], ["C", 0.3333, 0.6667, 0.1911], ["C", 0.3333, 0.1667, 0.1911], ["C", 0.5, 0.5, 0.1911], ["C", 0.6667, 0.8333, 0.1911], ["C", 0.5, 1.0, 0.1911], ["C", 0.6667, 0.3333, 0.1911], ["C", 0.8333, 0.6667, 0.1911], ["C", 0.8333, 0.1667, 0.1911], ["Si", 1.0, 0.5, 0.2354], ["Si", 0.1667, 0.8333, 0.2354], ["Si", 0.0, 0.0, 0.2354], ["Si", 0.1667, 0.3333, 0.2354], ["Si", 0.3333, 0.6667, 0.2354], ["Si", 0.3333, 0.1667, 0.2354], ["Si", 0.5, 0.5, 0.2354], ["Si", 0.6667, 0.8333, 0.2354], ["Si", 0.5, 1.0, 0.2354], ["Si", 0.6667, 0.3333, 0.2354], ["Si", 0.8333, 0.6667, 0.2354], ["Si", 0.8333, 0.1667, 0.2354], ["C", 0.1667, 0.6667, 0.2501], ["C", 0.3333, 0.0, 0.2501], ["C", 0.1667, 0.1667, 0.2501], ["C", 0.3333, 0.5, 0.2501], ["C", 0.5, 0.8333, 0.2501], ["C", 0.5, 0.3333, 0.2501], ["C", 0.6667, 0.6667, 0.2501], ["C", 0.8333, 0.0, 0.2501], ["C", 0.6667, 0.1667, 0.2501], ["C", 0.8333, 0.5, 0.2501], ["C", 0.0, 0.8333, 0.2501], ["C", 0.0, 0.3333, 0.2501], ["H", 0.1667, 0.6667, 0.2751], ["H", 0.3333, 0.0, 0.2751], ["H", 0.1667, 0.1667, 0.2751], ["H", 0.3333, 0.5, 0.2751], ["H", 0.5, 0.8333, 0.2751], ["H", 0.5, 0.3333, 0.2751], ["H", 0.6667, 0.6667, 0.2751], ["H", 0.8333, 0.0, 0.2751], ["H", 0.6667, 0.1667, 0.2751], ["H", 0.8333, 0.5, 0.2751], ["H", 0.0, 0.8333, 0.2751], ["H", 0.0, 0.3333, 0.2751], ["O", 0.1864, 0.345, 0.6783], ["O", 0.8194, 0.8632, 0.7287], ["O", 0.5375, 0.8706, 0.7861], ["Ti", 0.6368, 0.3126, 0.8802], ["Ti", 0.995, 0.3369, 0.7472], ["Ti", 0.8595, 0.5199, 0.7076], ["O", 0.6666, 0.0137, 0.7271], ["O", 0.4086, 0.8093, 0.8477], ["O", 0.5139, 0.1872, 0.9124], ["O", 0.4589, 0.3353, 0.8495], ["O", 0.7225, 0.7933, 0.9062], ["O", 0.1332, 0.151, 0.8549], ["O", 0.7881, 0.3163, 0.9026], ["O", 0.8424, 0.3469, 0.7287], ["O", 0.1554, 0.488, 0.7317], ["O", 0.7341, 0.7621, 0.7869], ["Ti", 0.2136, 0.0233, 0.7844], ["Ti", 0.4778, 0.3284, 0.935], ["O", 0.6392, 0.3144, 0.9615], ["O", 0.3157, 0.6408, 0.9611], ["O", 0.3939, 0.5468, 0.8828], ["Ti", 0.3107, 0.3445, 0.8658], ["O", 0.8648, 0.6777, 0.9596], ["Ti", 0.6768, 0.6903, 0.7073], ["O", 0.125, 0.1411, 0.7918], ["Sc", 0.3265, 0.4858, 0.7081], ["Ti", 0.8566, 0.0244, 0.7042], ["O", 0.7282, 0.5714, 0.7336], ["Ti", 0.0453, 0.7338, 0.8171], ["O", 0.5868, 0.4461, 0.7919], ["Ti", 0.1849, 0.6951, 0.707], ["O", 0.3345, 0.1689, 0.6786], ["O", 0.1687, 0.6546, 0.9067], ["O", 0.1564, 0.3354, 0.96], ["Ti", 0.7408, 0.5986, 0.7772], ["Ti", 0.3669, 0.1955, 0.7203], ["O", 0.5107, 0.0132, 0.9622], ["O", 0.2075, 0.4017, 0.8378], ["Ti", 0.5974, 0.6277, 0.8852], ["O", 0.0216, 0.8623, 0.7849], ["O", 0.6411, 0.6922, 0.8475], ["Sc", 0.9156, 0.9668, 0.7728], ["O", 0.8216, 0.1555, 0.6784], ["O", 0.0846, 0.936, 0.9116], ["Ti", 0.1113, 0.9745, 0.8711], ["Sc", 0.6589, 0.8497, 0.819], ["O", 0.3116, 0.6533, 0.6794], ["O", 0.7508, 0.4196, 0.8458], ["Ti", 0.9093, 0.2394, 0.8913], ["O", 0.6699, 0.8531, 0.9627], ["O", 0.961, 0.1495, 0.7383], ["O", 0.0711, 0.5873, 0.8357], ["O", 0.3333, 0.8062, 0.7338], ["Ti", 0.3985, 0.9687, 0.8368], ["O", 0.9128, 0.263, 0.8486], ["O", 0.4979, 0.4765, 0.9607], ["O", 0.8171, 0.6519, 0.679], ["O", 0.6976, 0.3426, 0.6788], ["O", 0.5222, 0.6832, 0.7298], ["O", 0.0023, 0.3396, 0.7909], ["O", 0.9893, 0.0202, 0.6782], ["O", 0.1826, 0.8242, 0.6788], ["Ti", 0.6457, 0.1492, 0.937], ["Ti", 0.5138, 0.8469, 0.7452], ["O", 0.3636, 0.3491, 0.7324], ["O", 0.9594, 0.1037, 0.9073], ["O", 0.5178, 0.5385, 0.6793], ["Sc", 0.1353, 0.1522, 0.9356], ["O", 0.325, 0.1792, 0.9617], ["O", 0.6946, 0.8418, 0.678], ["O", 0.8591, 0.0317, 0.8124], ["Sc", 0.038, 0.7387, 0.9325], ["Ti", 0.0502, 0.2202, 0.821], ["O", 0.2806, 0.9808, 0.8647], ["O", 0.232, 0.0391, 0.7438], ["O", 0.5372, 0.1989, 0.7304], ["O", 0.4067, 0.1251, 0.8015], ["O", 0.97, 0.0016, 0.9623], ["Ti", 0.8831, 0.4, 0.8195], ["O", 0.7256, 0.2833, 0.7966], ["O", 0.8908, 0.5752, 0.7949], ["O", 0.1776, 0.8396, 0.9633], ["Ti", 0.5701, 0.2896, 0.8149], ["O", 0.2361, 0.8662, 0.8067], ["O", 0.3129, 0.2785, 0.9076], ["Ti", 0.789, 0.9529, 0.9302], ["O", 0.5622, 0.1497, 0.8498], ["O", 0.7043, 0.0497, 0.9091], ["Sc", 0.2399, 0.6052, 0.8639], ["O", 0.0132, 0.6485, 0.7284], ["O", 0.0017, 0.5269, 0.678], ["Ti", 0.6535, 0.168, 0.7062], ["O", 0.0899, 0.3876, 0.9003], ["O", 0.5213, 0.0368, 0.678], ["O", 0.9933, 0.8109, 0.8492], ["O", 0.6114, 0.462, 0.901], ["Ti", 0.1613, 0.5228, 0.9358], ["O", 0.0165, 0.5161, 0.9603], ["O", 0.8112, 0.1683, 0.9616]]}, "structure_after_r2scan": {"lattice_angstrom": [[9.228, 5.328, 0.0], [-9.228, 5.328, 0.0], [0.0, 0.0, 42.792]], "sites_fractional": [["Si", 0.0024, 0.5026, 0.6396], ["Si", 0.1714, 0.8329, 0.6409], ["Si", 0.0018, 0.0031, 0.6401], ["Si", 0.1708, 0.3336, 0.6411], ["Si", 0.331, 0.6631, 0.6411], ["Si", 0.3344, 0.1666, 0.6406], ["Si", 0.5042, 0.5045, 0.6407], ["Si", 0.6714, 0.8338, 0.6397], ["Si", 0.5036, 0.0044, 0.6404], ["Si", 0.6729, 0.3341, 0.6406], ["Si", 0.8335, 0.6644, 0.6404], ["Si", 0.8336, 0.1653, 0.6399], ["C", 0.1688, 0.6671, 0.6251], ["C", 0.3352, 0.0005, 0.626], ["C", 0.1687, 0.1669, 0.6256], ["C", 0.3364, 0.5009, 0.6257], ["C", 0.5011, 0.8332, 0.6277], ["C", 0.5038, 0.3353, 0.6274], ["C", 0.6698, 0.6677, 0.6252], ["C", 0.8349, 0.0006, 0.6249], ["C", 0.6695, 0.1679, 0.625], ["C", 0.8355, 0.5008, 0.6252], ["C", 0.0024, 0.8338, 0.6276], ["C", 0.0018, 0.3338, 0.6269], ["Si", 0.1671, 0.6667, 0.5814], ["Si", 0.3334, 0.9998, 0.5818], ["Si", 0.1669, 0.1666, 0.5817], ["Si", 0.3339, 0.5002, 0.5818], ["Si", 0.4999, 0.833, 0.5822], ["Si", 0.5007, 0.3338, 0.5822], ["Si", 0.667, 0.6666, 0.5814], ["Si", 0.8335, 0.0001, 0.5812], ["Si", 0.6672, 0.167, 0.5814], ["Si", 0.8334, 0.5, 0.5814], ["Si", 0.0005, 0.8333, 0.5822], ["Si", 0.0002, 0.3333, 0.582], ["C", 0.1667, 0.5, 0.567], ["C", 0.3333, 0.8333, 0.567], ["C", 0.1667, 1.0, 0.567], ["C", 0.3333, 0.3333, 0.567], ["C", 0.5, 0.6667, 0.567], ["C", 0.5, 0.1667, 0.567], ["C", 0.6667, 0.5, 0.567], ["C", 0.8333, 0.8333, 0.567], ["C", 0.6667, 1.0, 0.567], ["C", 0.8333, 0.3333, 0.567], ["C", 0.0, 0.6667, 0.567], ["C", 0.0, 0.1667, 0.567], ["Si", 0.1667, 0.5, 0.5227], ["Si", 0.3333, 0.8333, 0.5227], ["Si", 0.1667, 1.0, 0.5227], ["Si", 0.3333, 0.3333, 0.5227], ["Si", 0.5, 0.6667, 0.5227], ["Si", 0.5, 0.1667, 0.5227], ["Si", 0.6667, 0.5, 0.5227], ["Si", 0.8333, 0.8333, 0.5227], ["Si", 0.6667, 1.0, 0.5227], ["Si", 0.8333, 0.3333, 0.5227], ["Si", 0.0, 0.6667, 0.5227], ["Si", 0.0, 0.1667, 0.5227], ["C", 0.1667, 0.6667, 0.508], ["C", 0.3333, 0.0, 0.508], ["C", 0.1667, 0.1667, 0.508], ["C", 0.3333, 0.5, 0.508], ["C", 0.5, 0.8333, 0.508], ["C", 0.5, 0.3333, 0.508], ["C", 0.6667, 0.6667, 0.508], ["C", 0.8333, 0.0, 0.508], ["C", 0.6667, 0.1667, 0.508], ["C", 0.8333, 0.5, 0.508], ["C", 0.0, 0.8333, 0.508], ["C", 0.0, 0.3333, 0.508], ["Si", 0.1667, 0.6667, 0.4639], ["Si", 0.3333, 0.0, 0.4639], ["Si", 0.1667, 0.1667, 0.4639], ["Si", 0.3333, 0.5, 0.4639], ["Si", 0.5, 0.8333, 0.4639], ["Si", 0.5, 0.3333, 0.4639], ["Si", 0.6667, 0.6667, 0.4639], ["Si", 0.8333, 0.0, 0.4639], ["Si", 0.6667, 0.1667, 0.4639], ["Si", 0.8333, 0.5, 0.4639], ["Si", 0.0, 0.8333, 0.4639], ["Si", 0.0, 0.3333, 0.4639], ["C", 1.0, 0.5, 0.4493], ["C", 0.1667, 0.8333, 0.4493], ["C", 0.0, 0.0, 0.4493], ["C", 0.1667, 0.3333, 0.4493], ["C", 0.3333, 0.6667, 0.4493], ["C", 0.3333, 0.1667, 0.4493], ["C", 0.5, 0.5, 0.4493], ["C", 0.6667, 0.8333, 0.4493], ["C", 0.5, 1.0, 0.4493], ["C", 0.6667, 0.3333, 0.4493], ["C", 0.8333, 0.6667, 0.4493], ["C", 0.8333, 0.1667, 0.4493], ["Si", 1.0, 0.5, 0.405], ["Si", 0.1667, 0.8333, 0.405], ["Si", 0.0, 0.0, 0.405], ["Si", 0.1667, 0.3333, 0.405], ["Si", 0.3333, 0.6667, 0.405], ["Si", 0.3333, 0.1667, 0.405], ["Si", 0.5, 0.5, 0.405], ["Si", 0.6667, 0.8333, 0.405], ["Si", 0.5, 1.0, 0.405], ["Si", 0.6667, 0.3333, 0.405], ["Si", 0.8333, 0.6667, 0.405], ["Si", 0.8333, 0.1667, 0.405], ["C", 0.1667, 0.6667, 0.3903], ["C", 0.3333, 0.0, 0.3903], ["C", 0.1667, 0.1667, 0.3903], ["C", 0.3333, 0.5, 0.3903], ["C", 0.5, 0.8333, 0.3903], ["C", 0.5, 0.3333, 0.3903], ["C", 0.6667, 0.6667, 0.3903], ["C", 0.8333, 0.0, 0.3903], ["C", 0.6667, 0.1667, 0.3903], ["C", 0.8333, 0.5, 0.3903], ["C", 0.0, 0.8333, 0.3903], ["C", 0.0, 0.3333, 0.3903], ["H", 0.1667, 0.6667, 0.3653], ["H", 0.3333, 0.0, 0.3653], ["H", 0.1667, 0.1667, 0.3653], ["H", 0.3333, 0.5, 0.3653], ["H", 0.5, 0.8333, 0.3653], ["H", 0.5, 0.3333, 0.3653], ["H", 0.6667, 0.6667, 0.3653], ["H", 0.8333, 0.0, 0.3653], ["H", 0.6667, 0.1667, 0.3653], ["H", 0.8333, 0.5, 0.3653], ["H", 0.0, 0.8333, 0.3653], ["H", 0.0, 0.3333, 0.3653], ["Si", 0.9989, 0.501, 0.0001], ["Si", 0.1665, 0.8345, 0.0008], ["Si", 0.9901, 0.9959, 0.0006], ["Si", 0.1629, 0.3323, 0.999], ["Si", 0.3291, 0.6622, 0.9997], ["Si", 0.3294, 0.1657, 0.0007], ["Si", 0.4989, 0.4969, 0.9993], ["Si", 0.6641, 0.8339, 0.0006], ["Si", 0.4977, 0.9989, 0.0007], ["Si", 0.6605, 0.3295, 0.0003], ["Si", 0.8363, 0.6674, 0.9975], ["Si", 0.8278, 0.1668, 0.0001], ["C", 0.1651, 0.666, 0.0149], ["C", 0.3325, 0.001, 0.0148], ["C", 0.1612, 0.1645, 0.0139], ["C", 0.332, 0.4972, 0.0139], ["C", 0.4952, 0.8301, 0.0142], ["C", 0.4968, 0.3317, 0.0153], ["C", 0.6666, 0.6657, 0.0129], ["C", 0.8286, 0.0007, 0.0155], ["C", 0.6634, 0.166, 0.0155], ["C", 0.8303, 0.4979, 0.0133], ["C", 0.9981, 0.8333, 0.0147], ["C", 0.9977, 0.3334, 0.0139], ["Si", 0.1664, 0.6663, 0.0588], ["Si", 0.3333, 0.0004, 0.0589], ["Si", 0.1656, 0.1663, 0.0585], ["Si", 0.3332, 0.4992, 0.0584], ["Si", 0.4988, 0.8324, 0.0586], ["Si", 0.4995, 0.333, 0.059], ["Si", 0.667, 0.6663, 0.058], ["Si", 0.8325, 0.0003, 0.0591], ["Si", 0.6661, 0.1666, 0.0591], ["Si", 0.8328, 0.4996, 0.0582], ["Si", 0.9993, 0.8331, 0.0586], ["Si", 0.9996, 0.3333, 0.0585], ["C", 0.1667, 0.5, 0.0734], ["C", 0.3333, 0.8333, 0.0734], ["C", 0.1667, 1.0, 0.0734], ["C", 0.3333, 0.3333, 0.0734], ["C", 0.5, 0.6667, 0.0734], ["C", 0.5, 0.1667, 0.0734], ["C", 0.6667, 0.5, 0.0734], ["C", 0.8333, 0.8333, 0.0734], ["C", 0.6667, 1.0, 0.0734], ["C", 0.8333, 0.3333, 0.0734], ["C", 0.0, 0.6667, 0.0734], ["C", 0.0, 0.1667, 0.0734], ["Si", 0.1667, 0.5, 0.1177], ["Si", 0.3333, 0.8333, 0.1177], ["Si", 0.1667, 1.0, 0.1177], ["Si", 0.3333, 0.3333, 0.1177], ["Si", 0.5, 0.6667, 0.1177], ["Si", 0.5, 0.1667, 0.1177], ["Si", 0.6667, 0.5, 0.1177], ["Si", 0.8333, 0.8333, 0.1177], ["Si", 0.6667, 1.0, 0.1177], ["Si", 0.8333, 0.3333, 0.1177], ["Si", 0.0, 0.6667, 0.1177], ["Si", 0.0, 0.1667, 0.1177], ["C", 0.1667, 0.6667, 0.1324], ["C", 0.3333, 0.0, 0.1324], ["C", 0.1667, 0.1667, 0.1324], ["C", 0.3333, 0.5, 0.1324], ["C", 0.5, 0.8333, 0.1324], ["C", 0.5, 0.3333, 0.1324], ["C", 0.6667, 0.6667, 0.1324], ["C", 0.8333, 0.0, 0.1324], ["C", 0.6667, 0.1667, 0.1324], ["C", 0.8333, 0.5, 0.1324], ["C", 0.0, 0.8333, 0.1324], ["C", 0.0, 0.3333, 0.1324], ["Si", 0.1667, 0.6667, 0.1765], ["Si", 0.3333, 0.0, 0.1765], ["Si", 0.1667, 0.1667, 0.1765], ["Si", 0.3333, 0.5, 0.1765], ["Si", 0.5, 0.8333, 0.1765], ["Si", 0.5, 0.3333, 0.1765], ["Si", 0.6667, 0.6667, 0.1765], ["Si", 0.8333, 0.0, 0.1765], ["Si", 0.6667, 0.1667, 0.1765], ["Si", 0.8333, 0.5, 0.1765], ["Si", 0.0, 0.8333, 0.1765], ["Si", 0.0, 0.3333, 0.1765], ["C", 1.0, 0.5, 0.1911], ["C", 0.1667, 0.8333, 0.1911], ["C", 0.0, 0.0, 0.1911], ["C", 0.1667, 0.3333, 0.1911], ["C", 0.3333, 0.6667, 0.1911], ["C", 0.3333, 0.1667, 0.1911], ["C", 0.5, 0.5, 0.1911], ["C", 0.6667, 0.8333, 0.1911], ["C", 0.5, 1.0, 0.1911], ["C", 0.6667, 0.3333, 0.1911], ["C", 0.8333, 0.6667, 0.1911], ["C", 0.8333, 0.1667, 0.1911], ["Si", 1.0, 0.5, 0.2354], ["Si", 0.1667, 0.8333, 0.2354], ["Si", 0.0, 0.0, 0.2354], ["Si", 0.1667, 0.3333, 0.2354], ["Si", 0.3333, 0.6667, 0.2354], ["Si", 0.3333, 0.1667, 0.2354], ["Si", 0.5, 0.5, 0.2354], ["Si", 0.6667, 0.8333, 0.2354], ["Si", 0.5, 1.0, 0.2354], ["Si", 0.6667, 0.3333, 0.2354], ["Si", 0.8333, 0.6667, 0.2354], ["Si", 0.8333, 0.1667, 0.2354], ["C", 0.1667, 0.6667, 0.2501], ["C", 0.3333, 0.0, 0.2501], ["C", 0.1667, 0.1667, 0.2501], ["C", 0.3333, 0.5, 0.2501], ["C", 0.5, 0.8333, 0.2501], ["C", 0.5, 0.3333, 0.2501], ["C", 0.6667, 0.6667, 0.2501], ["C", 0.8333, 0.0, 0.2501], ["C", 0.6667, 0.1667, 0.2501], ["C", 0.8333, 0.5, 0.2501], ["C", 0.0, 0.8333, 0.2501], ["C", 0.0, 0.3333, 0.2501], ["H", 0.1667, 0.6667, 0.2751], ["H", 0.3333, 0.0, 0.2751], ["H", 0.1667, 0.1667, 0.2751], ["H", 0.3333, 0.5, 0.2751], ["H", 0.5, 0.8333, 0.2751], ["H", 0.5, 0.3333, 0.2751], ["H", 0.6667, 0.6667, 0.2751], ["H", 0.8333, 0.0, 0.2751], ["H", 0.6667, 0.1667, 0.2751], ["H", 0.8333, 0.5, 0.2751], ["H", 0.0, 0.8333, 0.2751], ["H", 0.0, 0.3333, 0.2751], ["O", 0.1838, 0.3375, 0.6784], ["O", 0.8172, 0.8497, 0.7287], ["O", 0.5401, 0.8479, 0.786], ["Ti", 0.6258, 0.2956, 0.8797], ["Ti", 0.992, 0.3213, 0.747], ["Ti", 0.8582, 0.5082, 0.7073], ["O", 0.6631, 0.0025, 0.7273], ["O", 0.3925, 0.7868, 0.8502], ["O", 0.5128, 0.1786, 0.9127], ["O", 0.4611, 0.3147, 0.851], ["O", 0.7211, 0.7827, 0.9057], ["O", 0.1309, 0.1321, 0.8555], ["O", 0.7838, 0.302, 0.9025], ["O", 0.8408, 0.3354, 0.7287], ["O", 0.1523, 0.4711, 0.7324], ["O", 0.7406, 0.7419, 0.7862], ["Ti", 0.2162, 0.0051, 0.7843], ["Ti", 0.4823, 0.3245, 0.9363], ["O", 0.6368, 0.3102, 0.9617], ["O", 0.3127, 0.6379, 0.9614], ["O", 0.3924, 0.5308, 0.8823], ["Ti", 0.311, 0.3255, 0.8662], ["O", 0.8613, 0.6728, 0.96], ["Ti", 0.6762, 0.6777, 0.7068], ["O", 0.1292, 0.1242, 0.7919], ["Sc", 0.3241, 0.4745, 0.7082], ["Ti", 0.8534, 0.012, 0.7038], ["O", 0.7228, 0.5527, 0.7328], ["Ti", 0.0421, 0.7147, 0.8166], ["O", 0.5842, 0.4253, 0.7928], ["Ti", 0.184, 0.6903, 0.7063], ["O", 0.3326, 0.1626, 0.6785], ["O", 0.1627, 0.6427, 0.9072], ["O", 0.1546, 0.3317, 0.96], ["Ti", 0.7374, 0.574, 0.7765], ["Ti", 0.3632, 0.1822, 0.7202], ["O", 0.5094, 0.0081, 0.9625], ["O", 0.2061, 0.3808, 0.838], ["Ti", 0.5948, 0.6153, 0.8854], ["O", 0.0248, 0.8453, 0.785], ["O", 0.6413, 0.673, 0.8473], ["Sc", 0.9205, 0.9506, 0.7715], ["O", 0.8189, 0.1462, 0.6786], ["O", 0.0696, 0.9192, 0.911], ["Ti", 0.1029, 0.9525, 0.8708], ["Sc", 0.667, 0.8289, 0.8175], ["O", 0.3092, 0.6455, 0.6795], ["O", 0.7506, 0.3973, 0.8453], ["Ti", 0.91, 0.2335, 0.8913], ["O", 0.6696, 0.8477, 0.9627], ["O", 0.9594, 0.1345, 0.738], ["O", 0.0651, 0.5638, 0.8354], ["O", 0.3321, 0.7925, 0.7342], ["Ti", 0.3909, 0.9481, 0.8391], ["O", 0.9131, 0.2464, 0.8483], ["O", 0.4985, 0.4734, 0.9609], ["O", 0.8162, 0.6446, 0.6791], ["O", 0.6989, 0.3354, 0.6789], ["O", 0.5209, 0.6697, 0.7298], ["O", 0.002, 0.3194, 0.7911], ["O", 0.9891, 0.0134, 0.6783], ["O", 0.1833, 0.8213, 0.6792], ["Ti", 0.6462, 0.1399, 0.937], ["Ti", 0.5131, 0.832, 0.745], ["O", 0.3587, 0.3346, 0.7327], ["O", 0.9575, 0.0998, 0.9082], ["O", 0.516, 0.5301, 0.6793], ["Sc", 0.1349, 0.147, 0.9357], ["O", 0.3243, 0.1759, 0.962], ["O", 0.6934, 0.8339, 0.6782], ["O", 0.8639, 0.0121, 0.8117], ["Sc", 0.0331, 0.7266, 0.9334], ["Ti", 0.0527, 0.2034, 0.8204], ["O", 0.2758, 0.9645, 0.8671], ["O", 0.2314, 0.0233, 0.7436], ["O", 0.535, 0.1897, 0.7307], ["O", 0.4049, 0.1041, 0.8026], ["O", 0.9706, 0.9976, 0.9624], ["Ti", 0.8854, 0.3818, 0.8199], ["O", 0.7246, 0.262, 0.7962], ["O", 0.8894, 0.5554, 0.7941], ["O", 0.174, 0.8368, 0.9632], ["Ti", 0.5731, 0.2678, 0.8145], ["O", 0.2347, 0.8465, 0.8078], ["O", 0.3119, 0.269, 0.9079], ["Ti", 0.7877, 0.9415, 0.9302], ["O", 0.5582, 0.1301, 0.8507], ["O", 0.6969, 0.0332, 0.9102], ["Sc", 0.2296, 0.5811, 0.8653], ["O", 0.012, 0.6366, 0.7287], ["O", 0.0036, 0.5224, 0.678], ["Ti", 0.651, 0.157, 0.7063], ["O", 0.0908, 0.3834, 0.8994], ["O", 0.5184, 0.0298, 0.6782], ["O", 0.9866, 0.7857, 0.849], ["O", 0.6106, 0.4525, 0.9012], ["Ti", 0.1593, 0.5155, 0.937], ["O", 0.0146, 0.5126, 0.9607], ["O", 0.8113, 0.1683, 0.9619]]}, "definitions": "The barrier for holes is the channel's valence edge less the insulator's, and that for electrons is the insulator's conduction edge less the channel's. By our own rule, the glass's valence edge passes over one filled level for every 20 anions, which in oxides usually puts it 0.2 to 0.7 eV under the highest, and with nitrogen can put it further. Its conduction edge passes over up to as many empty levels that are spread over fewer than ten atoms.", "run_times": ["r²SCAN and HSE06 on the channel's crystal (8 atoms): 8 s on 16 vCPUs (Intel Xeon).", "melt, quench and vibrations of the glass with PET-MAD, 6 runs (116 atoms): 2,890 to 3,212 s each on 4 vCPUs (AMD EPYC).", "r²SCAN relaxation of the glass in the DFT code, 6 runs (116 atoms): 188 to 432 s each on 16 vCPUs (AMD EPYC, Intel Xeon).", "levels of the glass in the DFT code, once with HSE06 and twice with dielectric-dependent PBE0, 6 runs (116 atoms): 326 to 582 s each on 16 vCPUs (AMD EPYC, Intel Xeon).", "melt and quench of the insulator on the channel with PET-MAD, 10 runs (267 atoms): 1,107 to 2,271 s each on 16 vCPUs (AMD EPYC, Intel Xeon).", "r²SCAN relaxation of the stack in the DFT code, 10 runs (363 atoms): 186 to 449 s each on 16 vCPUs (Intel Xeon)."]}